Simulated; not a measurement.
{"formula": "LiTcF6", "space_group": "Fm-3m", "property": "effective masses", "method": {"name": "r²SCAN without spin–orbit coupling or phonons, as the bare bands' conductivity masses, averaged over each edge's carriers at 300 K", "program": "The DFT code and BoltzTraP2 26.3.1", "known_error": "Our tests don't cover masses that fail their checks, or that are from a gap under 0.1 eV."}, "notes": ["The remaining notes are on the crystal's structure and ground state.", "r²SCAN can choose the wrong magnetic order, or give one to a crystal that really has none."], "caution": "Some of these results are doubtful; see the notes after them.", "values": {"electron_mass_mₑ": null, "hole_mass_mₑ": null}, "structure": {"cell": {"a": 7.755}, "sites": [["Li", "4a", 0, 0, 0], ["Tc", "4b", 0.5, 0.5, 0.5], ["F", "24e", 0.2585, 0, 0]], "relaxed_in": "r²SCAN", "starting_structure": "a calculated one from the Open Quantum Materials Database"}, "ground_state": {"method": "r²SCAN", "program": "dft", "energy_above_hull_meV_per_atom": 14, "magnetic_order": "ferromagnetic", "kind_of_order_is_decided_in_this_method": false}, "notes_on_the_results": {"notes": ["Carrier masses, by BoltzTraP2 on the DFT code's bands in r²SCAN without spin–orbit coupling, whose gap is 0.08 eV. They are averaged over the carriers in all of a band edge's valleys at 300 K, with one relaxation time, and over magnetic domains. The figures in these notes are only a guide, and aren't given as values.", "Electrons, whose edge lies at Γ: 4.97 mₑ in all directions. Their density-of-states mass, that of one band with both spins which would hold as many carriers as all their valleys do, is 2.83 mₑ. At the edge's own wavevector, the next band of its spin lies 4.70 eV higher. Among the states within 0.1 eV of the edge, that vertical distance falls to about 4.32 eV. The other spin's edge lies about 0.98 eV higher.", "Holes, whose edge lies at X: 5.14 mₑ in all directions. Their density-of-states mass, that of one band with both spins which would hold as many carriers as all their valleys do, is 6.12 mₑ. At the edge's own wavevector, the next band of its spin lies 0.33 eV lower. Among the states within 0.1 eV of the edge, that vertical distance falls to about 0.10 eV. The other spin's edge lies about 2.61 eV lower.", "With a gap under 0.1 eV the masses are unsure, since a slight error in the levels could close it, or change a light mass greatly.", "The remaining notes are on the crystal's structure and ground state.", "The crystal lies 14 meV per atom above another structure of this formula, one built by analogy with a form of LiRuF₆, in space group R-3.", "The magnetic order is undecided, since the lowest states are too close to rank with confidence.", "A distortion to a lower symmetry strains the crystal by up to 1.0% and shifts atoms by up to 0.01 Å, which is averaged out in the structure that is given.", "Without a U, the gap in r²SCAN of a compound with moments on an open d shell can be several times too narrow."]}, "run_times": {"this_property": ["r²SCAN single point with band energies, 4 runs (8 atoms, 9×9×9 k-mesh, spin-polarised): from 9 s (bands at 49 k-points) to 17 s (bands at 320 k-points) on 16 vCPUs, summing to 58 s.", "BoltzTraP2, band interpolation and Boltzmann transport (8 atoms, 3 bands, 278 irreducible k-points): 6 s on 4 vCPUs (AMD EPYC).", "Together these used 16 vCPU-minutes."]}}